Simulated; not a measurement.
{"formula": "AgAu2Zn8", "space_group": "Immm", "property": "Bader charges", "method": {"name": "r²SCAN, with Bader's analysis of the density", "program": "our DFT code", "known_error": "In our tests on over 100 crystals, our DFT code's and VASP's mean charges of an element differed by 0.01 e in the median, and by about 0.3 e at most, in perchlorates, where our DFT code's match a calculation with all the electrons."}, "notes": ["Sites are numbered by element in the order of the structure's list, and are given only where an element's atoms differ by 0.05 e or more.", "A Bader charge is not an oxidation state: in a salt it's usually smaller, and in an alloy it also counts how the atoms share the space.", "Our own script averages the atoms' charges, and gives any maximum of the density on a bond between two like atoms of a non-metal or metalloid to those atoms.", "Electrons between the atoms, as in an electride, count as an atom's unless the density has a maximum there.", "The values leave out spin–orbit coupling."], "structure": {"cell": {"a": 4.159, "b": 7.366, "c": 11.169}, "sites": [["Ag", "2a", 0, 0, 0], ["Au", "4i", 0, 0, 0.3057], ["Zn", "4h", 0, 0.2086, 0.5], ["Zn", "4j", 0.5, 0, 0.1525], ["Zn", "8l", 0, 0.2849, 0.1504]], "relaxed_in": "r²SCAN", "starting_structure": "a calculated one from the Alexandria database"}, "values": {"mean_charges_e": {"Ag": -0.38, "Au": -1.01, "Zn": 0.3}, "charges_of_unlike_sites_e": {"Zn1": 0.2, "Zn2": 0.3, "Zn3": 0.35}, "mean_basin_volumes_Å3": {"Ag": 17.8, "Au": 21.8, "Zn": 13.7}}, "ground_state": {"method": "r²SCAN", "program": "our DFT code", "energy_above_hull_meV_per_atom": 35, "magnetic_order": "none"}, "run_times": {"this_property": ["Our DFT code, r²SCAN single point with Bader charges (11 atoms, 540 k-points): 47 s on 4 vCPUs (AMD EPYC)."]}}